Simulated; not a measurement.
{"formula": "CoO", "space_group": "R-3m", "property": "the optical frequencies, with the atoms that move in each", "method": {"name": "lattice dynamics at Γ, starting from the crystal as relaxed in PBE+D3", "program": "our DFT code", "run_in": "PBE+D3", "as_run": ["Our DFT code calculated the vibrations at Γ by perturbation theory in PBE+D3, for the relaxed crystal, in its magnetic order."], "in_general": "The harmonic frequencies at the zone centre of the primitive cell are calculated in the ground state's own method and magnetic order, for a metal or an insulator. They leave out the longitudinal shift, anharmonicity and the rest of the zone, so they can't show that a crystal is stable. Against 15 or more crystals' measurements, r²SCAN's and HSE06's highest frequency was typically 2 or 3% off, more if soft. Our DFT code gives the force constants, or VASP the forces on displaced atoms, from which our own scripts take them. The scripts impose the crystal's symmetry and the acoustic sum rule, and find the modes.", "caveats": ["The ground state's runs didn't search the filling of the open d or f shell, so a state of lower energy, perhaps with a gap, may have been missed."]}, "notes": ["Our DFT code calculated the vibrations at Γ by perturbation theory in PBE+D3, for the relaxed crystal, in its magnetic order."], "caution": "Some of these results are doubtful; see the notes after them.", "structure": {"cell": {"a": 2.898, "c": 7.972}, "sites": [["Co", "3a", 0, 0, 0], ["O", "3b", 0, 0, 0.5]], "relaxed_in": "PBE+D3", "starting_structure": "a measured one from the Crystallography Open Database"}, "values": {"lowest_optical_vibration_at_Γ_in_cm⁻¹": 302, "highest_vibration_at_Γ_without_the_longitudinal_shift_in_cm⁻¹": 315}, "notes_on_the_results": {"notes": ["Optical vibrations at Γ in cm⁻¹, each with the element that has the largest share of its kinetic energy: 302 (×2, 79% O), 315 (79% O).", "Each element's frequency in cm⁻¹, if one of its atoms moved in every primitive cell, all in step, with the other atoms held, as a root mean square over sites and directions: Co 142 and O 272. That leaves out the forces between an atom and its own copies, the nearest 2.9 Å away, so an atom that moved alone could be far faster. The root mean square of all the frequencies at Γ, with the three acoustic ones as zero, is 217 cm⁻¹."], "on_the_method": {"caveats": ["D3's coefficients change steeply with this crystal's size, which may have given it a false cell, energy, modulus or magnetic order."]}}, "run_times": {"this_calculation": ["Our DFT code, PBE+D3 DFPT Γ-point phonons with their ground state (4 atoms, 6,125 k-points, spin-polarised): 13 min on 16 vCPUs (AMD EPYC)."]}}